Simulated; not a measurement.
{"formula": "Sr2BiVO6", "space_group": "Cmc2_1", "property": "spontaneous polarisation and its reversal", "method": {"name": "r²SCAN, by the Berry phase along a path from a relaxed non-polar structure, at 0 K", "program": "The DFT code, with our own scripts for that structure, the path, the branch and the barrier", "known_error": "In our tests on 22 ferroelectric phases, the polarisation at 0 K was typically 28% from the one measured at finite temperature and usually too high, by half or more in all five with barriers under 5 meV per atom. At worst it was 6.6 times the measured one in SrBi₂Ta₂O₉ and 3.5 times in Sn₂P₂S₆, or 1.9 and 2.3 times other published values, which we took up only after seeing those misses. No measurement tests the barrier or the field."}, "notes": ["The polarisation by this route is the change from the reference, a non-polar structure halfway to the reversed crystal, on the one branch that the Berry phase follows over 7 points of a path from there to the crystal, which are interpolated and not relaxed. It is the charge that this route carries, and one that moves other atoms, or turns whole molecules, can give another size or the opposite sign.", "The reference was relaxed with its symmetry held, and is given with its own axes, origin and order of sites.", "The reference is the top of the path. Another route could be easier.", "References were sought only in the crystal's primitive cell. An antipolar order that needs a larger cell wasn't tried, and could lie far lower, even below the crystal.", "Where a cation has a lone pair, as Pb, Bi and Sn can, r²SCAN can greatly overstate the polar distortion, as it did in PbTiO₃ and Sn₂P₂S₆.", "The values leave out spin–orbit coupling.", "The remaining notes are on the crystal's structure and ground state.", "With spin–orbit coupling a gap in r²SCAN is usually too narrow, so it needn't be nearer the real one than the gap without."], "caution": "Some of these results are doubtful; see the notes after them.", "structure": {"cell": {"a": 9.411, "b": 12.299, "c": 5.716}, "sites": [["Sr", "8b", 0.1968, 0.1094, 0], ["Bi", "4a", 0, 0.4164, 0.0179], ["V", "4a", 0, 0.1846, 0.4513], ["O", "4a", 0, 0.0552, 0.336], ["O", "4a", 0, 0.1874, 0.7507], ["O", "8b", 0.1431, 0.4951, 0.7572], ["O", "8b", 0.1475, 0.2456, 0.3352]], "relaxed_in": "r²SCAN", "starting_structure": "a calculated one from the Open Quantum Materials Database"}, "values": {"spontaneous_polarisation_μC_per_cm2": null, "switching_barrier_upper_bound_meV_per_atom": 142, "polar_well_depth_upper_bound_meV_per_atom": 142, "ideal_switching_field_upper_bound_MV_per_cm": 566, "polarisation_by_this_route_μC_per_cm2": 14.4, "its_components_along_the_axes_μC_per_cm2": {"c": -14.4}, "quanta_between_branches_μC_per_cm2": {"c": 27.7}, "shifts_along_the_polarisation_Å": {"Sr": 0.02, "Bi": -0.08, "V": 0.3, "O1": -0.47, "O2": -0.13, "O3": -0.02, "O4": 0.32}, "reference_band_gap_eV": 2.2, "reference_energy_above_the_crystal_meV_per_atom": 142, "reference_structure": {"space_group": "P2_1/m", "cell": {"a": 6.993, "b": 5.629, "c": 7.812, "beta": 101.03}, "sites": [["Sr", "2e", 0.0574, 0.25, 0.2932], ["Sr", "2e", 0.6453, 0.25, 0.8924], ["Bi", "2e", 0.6056, 0.25, 0.425], ["V", "2e", 0.142, 0.25, 0.8645], ["O", "2a", 0, 0, 0], ["O", "2e", 0.0069, 0.25, 0.6611], ["O", "4f", 0.3076, 0.0256, 0.8601], ["O", "4f", 0.3594, 0.012, 0.3591]]}}, "ground_state": {"method": "r²SCAN", "program": "dft", "energy_above_hull_meV_per_atom": 0, "magnetic_order": "none"}, "notes_on_the_results": {"notes": ["The polarisation is given as this route's and not as the crystal's, since the route carries so little charge for its barrier that a field is unlikely to drive it.", "The shifts of the crystal's sites run from the reference to the crystal, and are measured from the mean of the O atoms. The largest shift in any direction is 1.33 Å, of O.", "The ideal field comes from the path's steepest slope of the energy against the polarisation, with the whole crystal turning over at once. That is 5.9 times the path's mean slope, against 1.5 in a simple double well. Much of it may therefore arise because the points between the ends aren't relaxed. Real crystals switch at far lower fields, by moving the walls between domains, if they don't break down first.", "The path has a gap at every point that was calculated.", "Another reference, in space group Cmcm, lies 362 meV per atom above the crystal. Its unrelaxed path's barrier is 362 meV per atom. By that route the polarisation would be 68.6 μC/cm² along +c, since other atoms end in other places, and so more or less charge is carried across the crystal.", "Another reference, in space group P2_1/m, lies 543 meV per atom above the crystal. It gives no firm polarisation, since it has no gap, or one under 0.15 eV, in r²SCAN (whose gaps are usually too narrow). Followed across the little gap that is left, its path gives a polarisation of 42.1 μC/cm² along −c and a barrier of 543 meV per atom, which are too unsure to be given as values.", "The search went on to far references, which take a large shear, or a shift of over 1.2 Å for some atom or 0.56 Å as a root mean square, but any that DFT was given couldn't be relaxed, or changed too far as it relaxed.", "Of three far references that were found, DFT was given only the nearest two.", "The remaining notes are on the crystal's structure and ground state.", "Without spin–orbit coupling, a wide gap in r²SCAN of an oxide of Bi is typically within about 10% of the measured edge of absorption."]}, "run_times": {"this_property": ["r²SCAN relaxation, 12 runs (20 atoms): from 6 s (32 k-points, 2 steps) to 38 s (24 k-points, 24 steps) on 16 vCPUs (AMD EPYC), summing to 3.2 min.", "r²SCAN single point, 4 runs (20 atoms): from 11 s (120 k-points) to 19 s (150 k-points) on 16 vCPUs (AMD EPYC), summing to 59 s.", "r²SCAN single point, 2 runs (20 atoms, 120 k-points): 24 to 27 s each on 4 vCPUs (AMD EPYC).", "r²SCAN single point with band energies, 6 runs (20 atoms): from 9 s (36 k-points, bands at 33 k-points) to 24 s (72 k-points, bands at 128 k-points) on 16 vCPUs (AMD EPYC), summing to 88 s.", "r²SCAN single point with band energies (20 atoms, 36 k-points, bands at 11 k-points): 16 s on 4 vCPUs (AMD EPYC).", "r²SCAN single point with Berry-phase polarisation, 13 runs (20 atoms, 150 k-points): 12 to 22 s each on 16 vCPUs (AMD EPYC), summing to 4.0 min.", "r²SCAN single point with Berry-phase polarisation, 8 runs (20 atoms, 96 k-points): 27 to 33 s each on 4 vCPUs (AMD EPYC), summing to 4.1 min.", "The learned potential PET-OMat, screening of polarisation-switching paths (20 atoms, 3 paths): 22 s on 4 vCPUs (AMD EPYC).", "Together these used 2.9 vCPU-hours."]}}